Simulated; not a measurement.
{"film": "amorphous Si₄O₅N₂", "guest": "Cr", "charge": "0", "method": "Plane-wave PAW DFT in our DFT code, at Γ, in fixed periodic cells with one added atom of the guest. Many starts were proposed by a learned potential, and r²SCAN found every structure here, with a cutoff of 330 eV, coarse grids and a held total spin. Energies are single points at those structures, with a free spin and the program's search for lower electronic states, in r²SCAN, r²SCAN+rVV10 and PBEsol at 570 eV, and in HSE06 and DD-PBE0 at 510 eV. (The cutoffs are smooth, and the program's warnings quote their upper ends, 10% higher.) Another method may prefer another site, spin or path than r²SCAN's. DD-PBE0 is PBE0 with 1/ε∞ of exact exchange, here 0.39. A full shell with a wide gap was tested for a magnetic state only in r²SCAN. There is no spin–orbit coupling, and no thermal or zero-point term. A cell's highest filled and lowest empty Kohn–Sham levels are given where they lie at the guest, shifted for its images, which can put them outside the gap.", "cells": "The film is modelled by 6 periodic cells, with no surface, which were chosen from 32 for a low energy, a wide gap and few dangling bonds. First learned NEP potentials quenched them from the melt at a median rate of about 4 K/ps and a chosen density, with springs against gas molecules, and the learned PET-MAD-S 1.6 annealed those. r²SCAN, in an earlier build of our DFT code, then aged each by keeping whichever of over 100 local disturbances lowered it, and r²SCAN+rVV10 relaxed it to zero stress. This record uses 2 of them.", "check_against_measurements": "This film and charge haven't been checked. In the method's main check, which it missed, singly charged ions' barriers in SiO₂ and As₂Se₃ were about a quarter too low. Six looser comparisons were from 56% too low to 31% too high, and four disputed or doubtful measurements were missed by factors of 2 to 9.", "known_errors": "Cells' barriers scatter by a median 21% of their mean. A missed chain leaves a barrier too high, and a missed site too low. Searched twice as hard from another seed, 11 barriers under 2.8 eV moved by a mean of 7% (37% at worst). Higher ones are usually too high: 11 moved by a mean of 12% (39% at worst), mostly downwards. The RPA, at r²SCAN's structures, differed from 113 full shells' barriers by a mean of 4%, and VASP's r²SCAN from 14 barriers by 1%. In cells four times as large, 9 barriers at charge +1 moved by a mean of 1.4%, and 3 other saddles weren't found again. Real films have rarer and deeper traps, and other defects, than a few small cells do.", "film_alone": {"atoms_in_a_cell": {"N": 20, "O": 50, "Si": 40}, "density_g_per_cm3": 2.5, "r²SCAN_permittivity_at_Γ_as_a_median_of_three_cells": {"static": 4.71, "optical": 2.55}, "gap_at_Γ_eV": {"r²SCAN": 4.7, "r²SCAN+rVV10": 4.6, "PBEsol": 4.09, "HSE06": 5.65, "DD-PBE0": 7.7}}, "definitions": "A cell's barrier is the highest top on the lowest chain of hops found that takes the guest from its lowest site to a site at least 10 Å away, and counts from the lowest site. The search, in r²SCAN, pulled the guest from the low sites in many directions, ran elastic bands between some of them, converged the saddles that mattered, and relaxed to both sides of each. The other methods were run only at the first site and r²SCAN's one or two highest tops, so they can miss their own highest. It's that atom's own barrier, with no field and no other defect. The charge is the whole cell's, and the barrier has no correction for its images. The film's strain energy is that of its atoms as they stand, with the guest taken away, over the untouched film. Its lasting change compares the last site with the first, each emptied and relaxed. Two of the film's atoms count as bonded up to 0.33 Å over their covalent radii's sum, unless both are Si, Ge, B or P and they share two or more N, O or C neighbours. A bond is listed as broken or made only if their distance also changes by over 0.5 Å, and a metal's contacts with metals, Si or Ge aren't listed.", "this_charge's_mean_energy_over_the_stablest_at_mid-gap_eV": {"r²SCAN": 0.0, "HSE06": 0.0}, "mean_barrier_eV": {"r²SCAN": 2.74, "r²SCAN+rVV10": 2.73, "PBEsol": 2.78, "HSE06": 2.74, "DD-PBE0": 2.68}, "methods_spread_percent_of_r²SCAN's": 4, "methods_agree_on_the_cells'_order": true, "rates": {"about": "log₁₀ of the rate a second of such a move, from each method's mean barrier, with an assumed prefactor of 10¹³ a second, no field, and the film and the charge unchanged. An error of 0.2 eV is 1.5 powers of ten at 400 °C.", "100 °C": {"r²SCAN": -24.0, "r²SCAN+rVV10": -23.9, "PBEsol": -24.5, "HSE06": -24.0, "DD-PBE0": -23.2, "r²SCAN's_slowest_and_fastest_cells": [-27.2, -20.8]}, "400 °C": {"r²SCAN": -7.5, "r²SCAN+rVV10": -7.4, "PBEsol": -7.8, "HSE06": -7.5, "DD-PBE0": -7.1, "r²SCAN's_slowest_and_fastest_cells": [-9.3, -5.7]}}, "by_cell": {"cell 1": {"search": "13 paths that a learned potential proposed, 356 pulls (29 of them drawing together atoms of the film that had lost a bond) and 19 bands met 141 sites and 40 converged saddles, in 15,320 force calls, of which the last 3,826 gained little or nothing.", "barrier_eV": {"r²SCAN": 2.5, "r²SCAN+rVV10": 2.49, "PBEsol": 2.43, "HSE06": 2.5, "DD-PBE0": 2.48}, "r²SCAN": {"lowest_site": {"film's_bonds_changed": {"broken": {"Si–N": 1}}, "neighbours_Å": "N 1.97, Si 2.38, N 2.43", "guest's_Bader_charge_e": 0.96, "cell's_moment_μB": 4.0, "guest's_Hirshfeld_moment_μB": 3.88, "highest_filled_level": {"over_the_film's_valence_edge_eV": 1.86, "share_on_the_guest": 0.75}, "lowest_empty_level": {"over_the_film's_valence_edge_eV": 4.61, "share_on_the_guest": 0.51}, "film's_strain_energy_eV": 3.54, "atoms_within_3.6_Å_of_the_guest_xyz": "N -0.75 0.41 1.77; Si -1.70 -1.66 0.22; N 0.15 -0.61 -2.35; Si -2.45 0.25 1.93; O -2.99 -0.68 0.69; Si -0.59 0.76 -3.22; O 2.81 -1.10 -1.49; N -1.95 -2.41 -1.33; Si -0.73 -2.18 -2.48; N -1.06 2.21 -2.33; Si 1.64 -1.62 -2.49; Si -0.70 -0.09 3.41"}, "highest_top": {"distance_from_the_lowest_site_Å": 10.1, "film's_bonds_changed_since_then": {"broken": {"Si–O": 1}, "made": {"Si–N": 1}}, "neighbours_Å": "O 1.91, O 2.29, N 2.33, Si 2.35", "guest's_Bader_charge_e": 0.97, "cell's_moment_μB": 4.0, "guest's_Hirshfeld_moment_μB": 3.81, "highest_filled_level": {"over_the_film's_valence_edge_eV": 2.93, "share_on_the_guest": 0.79}, "lowest_empty_level": {"over_the_film's_valence_edge_eV": 4.35, "share_on_the_guest": 0.47}, "film's_strain_energy_eV": 3.27, "atoms_within_3.6_Å_of_the_guest_xyz": "O 0.11 -0.87 1.69; O 0.58 -2.15 -0.52; N 1.70 1.60 0.00; Si -0.39 1.22 1.98; O 2.77 -0.79 -0.47; Si 2.64 0.66 -1.18; Si 0.53 2.93 -0.16; O -1.94 -2.26 0.19; N -0.60 2.77 1.13; Si -0.49 -3.00 0.40; Si 2.16 -2.22 -0.96; Si 0.92 -1.88 2.60; O -0.18 2.93 -1.62; Si 2.42 1.80 1.67; N 2.02 0.48 -2.81; N 1.19 1.69 2.82"}, "hops": [{"top_eV": 1.81, "top_is": "the highest point of a pull or a band, as no saddle converged", "neighbours_at_the_top_Å": "N 2.03, N 2.03, Si 2.55", "next_site_eV": 1.19, "neighbours_there_Å": "N 1.94, O 2.07, N 2.34", "guest_moves_Å": 0.9, "film's_largest_move_Å": 1.6}, {"top_eV": 2.36, "neighbours_at_the_top_Å": "O 1.99", "next_site_eV": 2.14, "neighbours_there_Å": "O 1.96", "guest_moves_Å": 3.6, "film's_largest_move_Å": 1.0, "lesser_sites_passed": 2}, {"top_eV": 2.01, "top_is": "a site with next to no barrier beside it", "neighbours_at_the_top_Å": "O 2.20, N 2.41", "next_site_eV": 1.62, "neighbours_there_Å": "N 1.95, Si 2.39", "guest_moves_Å": 3.9, "film's_largest_move_Å": 0.4, "lesser_sites_passed": 1}, {"top_eV": 2.5, "neighbours_at_the_top_Å": "O 1.91, O 2.29, N 2.33, Si 2.35", "next_site_eV": 1.76, "neighbours_there_Å": "O 1.90, N 2.12, O 2.24, Si 2.33, O 2.55", "guest_moves_Å": 2.7, "film's_largest_move_Å": 1.0, "lesser_sites_passed": 1}], "film's_bonds_changed_at_the_end": {"broken": {"Si–O": 1}, "made": {"Si–N": 1, "Si–O": 1}}, "lasting_change_in_the_film_eV": 0.0}}, "cell 2": {"search": "12 paths that a learned potential proposed, 363 pulls (44 of them drawing together atoms of the film that had lost a bond) and 11 bands met 95 sites and 35 converged saddles, in 12,356 force calls, of which the last 7,157 gained little or nothing.", "barrier_eV": {"r²SCAN": 2.98, "r²SCAN+rVV10": 2.97, "PBEsol": 3.12, "HSE06": 2.98, "DD-PBE0": 2.87}, "r²SCAN": {"lowest_site": {"film's_bonds_changed": {"broken": {"Si–N": 1}}, "neighbours_Å": "N 2.03, O 2.33, Si 2.44, O 2.60", "guest's_Bader_charge_e": 1.05, "cell's_moment_μB": 4.0, "guest's_Hirshfeld_moment_μB": 3.84, "highest_filled_level": {"over_the_film's_valence_edge_eV": 1.26, "share_on_the_guest": 0.75}, "lowest_empty_level": {"over_the_film's_valence_edge_eV": 3.87, "share_on_the_guest": 0.56}, "film's_strain_energy_eV": 3.05, "atoms_within_3.6_Å_of_the_guest_xyz": "N -1.72 0.74 -0.80; O 2.01 -0.53 1.06; Si 0.81 2.21 0.64; O -0.91 -2.36 0.56; O 1.87 -1.87 -0.99; Si -2.91 -0.47 -0.72; O 1.39 1.78 2.13; O -3.05 -0.95 0.85; Si -1.82 2.02 -1.90; Si 2.34 0.51 2.34; Si 2.98 -1.58 0.17; O 2.01 2.85 -0.25; Si -0.25 -2.90 2.01; N 0.18 -1.65 -3.13; O -0.40 2.30 -2.69"}, "highest_top": {"distance_from_the_lowest_site_Å": 6.3, "film's_bonds_changed_since_then": {"broken": {"Si–N": 1}, "made": {"Si–N": 1}}, "neighbours_Å": "O 2.10, O 2.20, O 2.42, Si 2.88", "guest's_Bader_charge_e": 0.93, "cell's_moment_μB": 4.0, "guest's_Hirshfeld_moment_μB": 4.47, "highest_filled_level": {"over_the_film's_valence_edge_eV": 2.25, "share_on_the_guest": 0.82}, "film's_strain_energy_eV": 2.61, "atoms_within_3.6_Å_of_the_guest_xyz": "O -0.85 -1.29 -1.42; O 1.08 1.87 -0.45; O -0.39 1.65 1.73; N -0.01 -2.64 0.61; O -0.48 -0.64 2.68; Si 0.51 2.69 0.86; Si -1.03 -1.95 1.85; Si -0.98 -0.49 -2.85; Si -0.35 -2.84 -1.09; O -2.43 -1.45 1.21; O 3.05 0.53 0.28; Si 2.66 1.57 -0.91; O 0.40 0.22 -3.21; Si -1.08 0.82 2.96; O -2.06 0.69 -2.65; O 1.99 -1.92 2.09"}, "hops": [{"top_eV": 2.5, "neighbours_at_the_top_Å": "N 1.89, O 2.22, Si 2.46, Si 2.54", "next_site_eV": 0.03, "neighbours_there_Å": "N 2.01, O 2.20, Si 2.40, O 2.46", "guest_moves_Å": 0.7, "film's_largest_move_Å": 1.5}, {"top_eV": 0.68, "neighbours_at_the_top_Å": "N 1.98, Si 2.37, O 2.59, O 2.64", "next_site_eV": 0.29, "neighbours_there_Å": "N 1.99, O 2.16, O 2.19, Si 2.43", "guest_moves_Å": 2.2, "film's_largest_move_Å": 0.4}, {"top_eV": 2.98, "neighbours_at_the_top_Å": "O 2.10, O 2.20, O 2.42, Si 2.88", "next_site_eV": 2.1, "neighbours_there_Å": "O 2.09, N 2.12, O 2.52", "guest_moves_Å": 7.5, "film's_largest_move_Å": 0.7}], "film's_bonds_changed_at_the_end": {"broken": {"Si–N": 1}, "made": {"Si–N": 1}}, "lasting_change_in_the_film_eV": 0.0}}}, "run_times": ["further relaxations at one charge, in r²SCAN at the searches' cutoff, in our DFT code, 2 runs (111 atoms): 102 to 150 s each on one H100.", "a stretch of the search for hops, in r²SCAN at the searches' cutoff, in our DFT code, 4 runs (111 atoms): 667 to 2,138 s each on one H100.", "searches for saddles and their ends with a learned potential, and not DFT, 4 runs (111 atoms): 245 to 560 s each on one shared H100.", "saddles from proposed paths, in r²SCAN at the searches' cutoff, in our DFT code, 2 runs (111 atoms): 418 to 595 s each on one H100.", "bands that could complete a lower chain, in r²SCAN at the searches' cutoff, in our DFT code (111 atoms): 79 s on one H100.", "single points in r²SCAN, with the search for lower states, in our DFT code, 5 runs (110 to 111 atoms): 209 to 615 s each on 8 vCPUs (AMD EPYC 9755).", "single points in r²SCAN, then r²SCAN+rVV10, then PBEsol, with the search for lower states, in our DFT code, 5 runs (111 atoms): 197 to 311 s each on 8 vCPUs (AMD EPYC 9755).", "single points in HSE06, then DD-PBE0, with the search for lower states, in our DFT code, 5 runs (111 atoms): 29 to 42 s each on one H100.", "relaxations of the film with the guest taken out, in r²SCAN at the searches' cutoff, in our DFT code, 2 runs (110 atoms): 212 to 287 s each on 4 vCPUs (AMD EPYC 9755)."]}